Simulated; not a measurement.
{"material": "PtGa₂ on Ge(001)", "family": "metallic compounds on silicon and germanium", "design": {"semiconductor": "Ge", "face": "(001)", "contact": "PtGa2"}, "name": "PtGa₂ on Ge(001)", "semiconductor": "Ge", "semiconductor_face": "(001)", "contact": "PtGa2", "contact_structure": "fluorite type", "contact_space_group": "Fm-3m", "spin": "none, so any magnetic order is left out", "terminating_element": null, "segregated_element": null, "method": "Periodic cells of alternating semiconductor and contact, each with two interfaces and its own orientation of the contact, which takes the strain. The learned potential PET-MAD chose each cell's endings and arrangement. Our DFT code then relaxed all but the semiconductor's middle in r²SCAN (PAW, 480 eV). A barrier joins r²SCAN's Fermi level to the bulk's HSE06 band edges through the electrostatic potential in that middle, with spin–orbit coupling in the valence edge. It and the interface energy are means of the cell's two interfaces. The interface energy is against the bulk semiconductor and the strained contact, whose strain energy is the learned potential's, at the chemical potentials given, which are in the middle of any range that is left free, and against the pure element for any added atoms. That with no reservoir has each cell at the potentials that favour it least, of those that the two crystals allow. A relaxation has settled once its forces are under 0.12 eV/Å and the next step promises under 0.03 eV, or once they are under 0.35 eV/Å and two steps have gained under 0.03 eV.", "check_against_measurements": {"summary": "This method failed its comparison with measurements on such contacts. Against published barriers of 12 compound contacts on Si and Ge, half of them sputtered nitrides and most with one reading, it was 0.30 eV off (root mean square). The difference between two contacts was 0.36 eV off, which is worse than the 0.26 eV of predicting none, and had the right sign in only 7 of 18 pairs that differ by 0.2 eV or more. Three of the nitrides, including the worst miss, had an amorphous layer at the interface, which the calculation lacks, but it fails without them too. SiGe and interface energies are unchecked. So these values are this method's, and aren't known to be a real contact's.", "properties": {}}, "known_limit": "In the comparison with measurements, six of the seven contacts on Ge whose electron barriers were calculated under 0.35 eV measure 0.49 to 0.60 eV. So a low calculated electron barrier on Ge, or a high one for holes, is probably not a real contact's.", "notes": ["every interface is clean and at 0 K; the search lets the outer 3 to 4 Å of each crystal mix, which for a reactive metal can take up most or all of the contact, as that may be only 11 Å thick", "the search is short and can miss the lowest arrangement, and the barriers have no image lowering or band bending", "the k-mesh is shifted to leave out the zone's centre, so states at a band's very edge aren't sampled; a negative barrier means that the Fermi level lies in the band, and its size is rough", "VASP supplied the band edges' small steps from the k-mesh to the true extrema, and the spin–orbit shift"], "caution": "Some of these results are doubtful; see the notes after them.", "electron_barrier_eV": 0.7, "hole_barrier_eV": -0.05, "hse06_band_gap_eV": 0.65, "interface_energy_J_per_m2": 0.8, "interface_energy_with_no_reservoir_J_per_m2": 1.05, "values_are": "means over the cells", "cells_without_a_result": 0, "barrier_standard_error_eV": 0.07, "barrier_standard_error_is": "from the 0.14 eV by which such a contact's cells usually scatter", "chemical_potentials_against_the_elements_eV": {"Ge": 0.0, "Pt": -0.95, "Ga": -0.47}, "cells": [{"contact_face": "(100)", "contact_strains_percent": [-4.4, -4.4], "area_angstrom2": 64.4, "formula": "Ga32Ge76Pt20", "electron_barrier_eV": 0.69, "hole_barrier_eV": -0.04, "interface_energy_J_per_m2": 0.54, "k_mesh": [4, 4, 1], "largest_force_eV_per_angstrom": 0.033, "relaxation_settled": true, "thickest_mixed_layer_angstrom": 0.0, "contact_atoms": 52, "contact_atoms_over_3.6_angstrom_from_the_semiconductors": 36, "structure_from_the_learned_potential": {"lattice_angstrom": [[8.027, 0.0, 0.0], [0.0, 8.027, 0.0], [-0.037, 0.013, 41.328]], "species": ["Pt", "Pt", "Pt", "Pt", "Ga", "Ga", "Ga", "Ga", "Ga", "Ga", "Ga", "Ga", "Pt", "Pt", "Pt", "Pt", "Ge", "Ge", "Ge", "Ge", "Ge", "Ge", "Ge", "Ge", "Ge", "Ge", "Ge", "Ge", "Ge", "Ge", "Ge", "Ge", "Ge", "Ge", "Ge", "Ge", "Ge", "Ge", "Ge", "Ge", "Ge", "Ge", "Ge", "Ge", "Ge", "Ge", "Ge", "Ge", "Ge", "Ge", "Ge", "Ge", "Ge", "Ge", "Ge", "Ge", "Ge", "Ge", "Ge", "Ge", "Ge", "Ge", "Ge", "Ge", "Ge", "Ge", "Ge", "Ge", "Ge", "Ge", "Ge", "Ge", "Ge", "Ge", "Ge", "Ge", "Ge", "Ge", "Ge", "Ge", "Ge", "Ge", "Ge", "Ge", "Ge", "Ge", "Ge", "Ge", "Ge", "Ge", "Ge", "Ge", "Pt", "Pt", "Pt", "Pt", "Ga", "Ga", "Ga", "Ga", "Ga", "Ga", "Ga", "Ga", "Pt", "Pt", "Pt", "Pt", "Ga", "Ga", "Ga", "Ga", "Ga", "Ga", "Ga", "Ga", "Pt", "Pt", "Pt", "Pt", "Ga", "Ga", "Ga", "Ga", "Ga", "Ga", "Ga", "Ga"], "cartesian_positions_angstrom": [[4.028, 6.012, -17.446], [8.041, 6.012, -17.446], [8.041, 1.998, -17.446], [4.027, 1.998, -17.446], [4.027, 8.021, -15.883], [8.04, 4.008, -15.883], [4.027, 4.008, -15.883], [8.04, 8.021, -15.883], [2.021, 6.022, -15.813], [6.034, 6.022, -15.813], [6.034, 2.008, -15.813], [2.021, 2.008, -15.813], [2.019, 8.028, -14.298], [6.032, 8.028, -14.298], [6.032, 4.015, -14.298], [2.019, 4.015, -14.298], [8.04, 4.024, -12.823], [8.04, 8.037, -12.823], [4.027, 8.037, -12.823], [4.027, 4.023, -12.823], [8.037, 2.017, -11.404], [4.023, 2.017, -11.404], [8.037, 6.03, -11.404], [4.023, 6.03, -11.404], [2.016, 6.027, -9.973], [2.016, 2.014, -9.973], [6.029, 6.027, -9.973], [6.03, 2.014, -9.973], [2.013, 8.034, -8.54], [6.027, 8.034, -8.54], [2.013, 4.02, -8.54], [6.027, 4.02, -8.54], [8.033, 8.031, -7.11], [4.019, 0.004, -7.11], [8.033, 4.017, -7.11], [4.019, 4.017, -7.11], [4.014, 6.024, -5.682], [4.014, 2.01, -5.683], [0.001, 6.024, -5.683], [0.001, 2.01, -5.682], [6.02, 2.007, -4.257], [6.02, 6.02, -4.257], [2.007, 2.007, -4.257], [2.007, 6.02, -4.257], [6.02, 4.013, -2.838], [6.02, 8.027, -2.838], [2.007, 4.013, -2.838], [2.007, 8.027, -2.838], [0.0, 0.0, -1.419], [0.0, 4.013, -1.419], [4.013, 0.0, -1.419], [4.013, 4.013, -1.419], [0.0, 2.007, 0.0], [0.0, 6.02, 0.0], [4.013, 2.007, 0.0], [4.013, 6.02, 0.0], [2.007, 6.02, 1.419], [2.007, 2.007, 1.419], [6.02, 6.02, 1.419], [6.02, 2.007, 1.419], [2.007, 8.027, 2.838], [2.007, 4.013, 2.838], [6.02, 8.027, 2.838], [6.02, 4.013, 2.838], [4.013, 4.013, 4.257], [4.013, 0.0, 4.257], [8.027, 4.013, 4.257], [8.027, 0.0, 4.257], [4.01, 6.02, 5.683], [4.01, 2.006, 5.683], [8.023, 6.02, 5.683], [8.023, 2.006, 5.683], [6.015, 2.003, 7.11], [2.002, 6.016, 7.11], [6.015, 6.016, 7.11], [2.002, 2.003, 7.11], [1.999, 8.022, 8.541], [6.012, 8.022, 8.541], [6.012, 4.009, 8.541], [1.999, 4.009, 8.541], [4.004, 4.008, 9.974], [4.004, 8.021, 9.974], [8.018, 4.008, 9.974], [8.018, 8.021, 9.974], [4.0, 2.0, 11.406], [8.013, 2.0, 11.406], [4.0, 6.014, 11.406], [8.013, 6.014, 11.406], [1.992, 1.998, 12.825], [6.005, 1.998, 12.825], [6.005, 6.011, 12.825], [1.991, 6.011, 12.825], [6.003, 8.017, 14.304], [1.99, 4.004, 14.304], [1.99, 8.017, 14.304], [6.003, 4.004, 14.304], [3.996, 8.022, 15.815], [8.009, 4.008, 15.815], [8.009, 8.022, 15.815], [3.996, 4.008, 15.815], [1.989, 1.998, 15.884], [6.002, 1.998, 15.884], [1.989, 6.011, 15.884], [6.002, 6.011, 15.884], [3.993, 2.001, 17.452], [8.007, 2.001, 17.452], [8.007, 6.014, 17.452], [3.994, 6.014, 17.452], [3.995, 4.01, 19.052], [3.995, 8.023, 19.052], [8.009, 4.01, 19.052], [8.009, 8.023, 19.052], [6.002, 2.006, 19.072], [6.002, 6.019, 19.073], [1.989, 2.006, 19.072], [1.989, 6.019, 19.072], [1.986, 8.026, 20.666], [1.986, 4.013, 20.666], [5.999, 8.026, 20.666], [5.999, 4.013, 20.666], [1.986, 2.008, 22.277], [1.986, 6.022, 22.277], [6.0, 2.008, 22.277], [6.0, 6.022, 22.276], [3.994, 8.031, 22.26], [3.994, 4.018, 22.26], [8.008, 8.031, 22.26], [8.008, 4.018, 22.26]]}, "structure_relaxed_in_r2scan": {"lattice_angstrom": [[8.027, 0.0, 0.0], [0.0, 8.027, 0.0], [-0.028, -0.0, 41.318]], "species": ["Pt", "Pt", "Pt", "Pt", "Ga", "Ga", "Ga", "Ga", "Ga", "Ga", "Ga", "Ga", "Pt", "Pt", "Pt", "Pt", "Ge", "Ge", "Ge", "Ge", "Ge", "Ge", "Ge", "Ge", "Ge", "Ge", "Ge", "Ge", "Ge", "Ge", "Ge", "Ge", "Ge", "Ge", "Ge", "Ge", "Ge", "Ge", "Ge", "Ge", "Ge", "Ge", "Ge", "Ge", "Ge", "Ge", "Ge", "Ge", "Ge", "Ge", "Ge", "Ge", "Ge", "Ge", "Ge", "Ge", "Ge", "Ge", "Ge", "Ge", "Ge", "Ge", "Ge", "Ge", "Ge", "Ge", "Ge", "Ge", "Ge", "Ge", "Ge", "Ge", "Ge", "Ge", "Ge", "Ge", "Ge", "Ge", "Ge", "Ge", "Ge", "Ge", "Ge", "Ge", "Ge", "Ge", "Ge", "Ge", "Ge", "Ge", "Ge", "Ge", "Pt", "Pt", "Pt", "Pt", "Ga", "Ga", "Ga", "Ga", "Ga", "Ga", "Ga", "Ga", "Pt", "Pt", "Pt", "Pt", "Ga", "Ga", "Ga", "Ga", "Ga", "Ga", "Ga", "Ga", "Pt", "Pt", "Pt", "Pt", "Ga", "Ga", "Ga", "Ga", "Ga", "Ga", "Ga", "Ga"], "cartesian_positions_angstrom": [[4.023, 6.013, -17.444], [8.037, 6.013, -17.444], [8.037, 2.0, -17.444], [4.024, 2.0, -17.444], [4.023, 8.02, -15.856], [8.036, 4.007, -15.856], [4.023, 4.007, -15.856], [8.036, 8.02, -15.856], [2.017, 6.018, -15.851], [6.03, 6.018, -15.851], [6.03, 2.005, -15.851], [2.017, 2.005, -15.851], [2.016, 8.026, -14.305], [6.029, 8.026, -14.305], [6.029, 4.012, -14.305], [2.016, 4.012, -14.305], [8.036, 4.022, -12.82], [8.036, 8.036, -12.82], [4.023, 8.036, -12.82], [4.023, 4.022, -12.82], [8.032, 2.015, -11.397], [4.019, 2.015, -11.396], [8.032, 6.029, -11.396], [4.019, 6.029, -11.396], [2.012, 6.025, -9.975], [2.012, 2.012, -9.975], [6.025, 6.026, -9.975], [6.025, 2.012, -9.975], [2.011, 8.032, -8.547], [6.024, 8.032, -8.547], [2.011, 4.018, -8.547], [6.024, 4.018, -8.547], [8.03, 8.03, -7.119], [4.017, 0.003, -7.119], [8.03, 4.016, -7.119], [4.017, 4.017, -7.119], [4.014, 6.023, -5.688], [4.014, 2.009, -5.688], [0.001, 6.023, -5.688], [0.001, 2.009, -5.688], [6.02, 2.007, -4.257], [6.02, 6.02, -4.257], [2.007, 2.007, -4.257], [2.007, 6.02, -4.257], [6.02, 4.013, -2.838], [6.02, 8.027, -2.838], [2.007, 4.013, -2.838], [2.007, 8.027, -2.838], [0.0, 0.0, -1.419], [0.0, 4.013, -1.419], [4.013, 0.0, -1.419], [4.013, 4.013, -1.419], [0.0, 2.007, 0.0], [0.0, 6.02, 0.0], [4.013, 2.007, 0.0], [4.013, 6.02, 0.0], [2.007, 6.02, 1.419], [2.007, 2.007, 1.419], [6.02, 6.02, 1.419], [6.02, 2.007, 1.419], [2.007, 8.027, 2.838], [2.007, 4.013, 2.838], [6.02, 8.027, 2.838], [6.02, 4.013, 2.838], [4.013, 4.013, 4.257], [4.013, 0.0, 4.257], [8.027, 4.013, 4.257], [8.027, 0.0, 4.257], [4.01, 6.02, 5.688], [4.01, 2.006, 5.688], [8.024, 6.02, 5.688], [8.024, 2.006, 5.688], [6.016, 2.004, 7.119], [2.003, 6.017, 7.119], [6.016, 6.017, 7.119], [2.003, 2.004, 7.119], [2.001, 8.024, 8.548], [6.015, 8.024, 8.548], [6.015, 4.01, 8.548], [2.001, 4.01, 8.548], [4.008, 4.009, 9.976], [4.008, 8.022, 9.976], [8.021, 4.009, 9.976], [8.021, 8.022, 9.976], [4.006, 2.002, 11.398], [8.019, 2.002, 11.398], [4.006, 6.016, 11.398], [8.019, 6.016, 11.398], [1.999, 2.002, 12.822], [6.013, 2.002, 12.822], [6.013, 6.015, 12.822], [1.999, 6.015, 12.822], [6.005, 8.022, 14.308], [1.992, 4.009, 14.308], [1.992, 8.022, 14.308], [6.005, 4.009, 14.308], [3.998, 8.022, 15.854], [8.011, 4.009, 15.854], [8.011, 8.022, 15.854], [3.998, 4.009, 15.854], [1.988, 2.002, 15.859], [6.002, 2.002, 15.858], [1.988, 6.016, 15.858], [6.002, 6.016, 15.859], [3.994, 2.003, 17.447], [8.008, 2.003, 17.447], [8.008, 6.016, 17.447], [3.994, 6.016, 17.447], [3.995, 4.009, 19.041], [3.995, 8.023, 19.041], [8.008, 4.009, 19.041], [8.008, 8.023, 19.041], [6.001, 2.002, 19.049], [6.001, 6.016, 19.049], [1.988, 2.002, 19.048], [1.988, 6.016, 19.049], [1.988, 8.023, 20.661], [1.988, 4.009, 20.661], [6.001, 8.023, 20.661], [6.001, 4.009, 20.661], [1.988, 2.003, 22.28], [1.988, 6.016, 22.28], [6.002, 2.003, 22.28], [6.002, 6.016, 22.28], [3.995, 8.021, 22.273], [3.995, 4.008, 22.273], [8.008, 8.021, 22.273], [8.008, 4.008, 22.273]]}}, {"contact_face": "(110)", "contact_strains_percent": [1.4, -4.4], "area_angstrom2": 96.6, "formula": "Ga56Ge109Pt29", "electron_barrier_eV": 0.7, "hole_barrier_eV": -0.05, "interface_energy_J_per_m2": 0.85, "k_mesh": [4, 2, 1], "largest_force_eV_per_angstrom": 0.082, "relaxation_settled": true, "thickest_mixed_layer_angstrom": 0.5, "contact_atoms": 85, "contact_atoms_over_3.6_angstrom_from_the_semiconductors": 58, "structure_from_the_learned_potential": {"lattice_angstrom": [[8.027, 0.0, 0.0], [0.0, 12.04, 0.0], [-2.128, 4.452, 41.182]], "species": ["Ga", "Ga", "Pt", "Ga", "Ga", "Ga", "Pt", "Ga", "Pt", "Ga", "Ga", "Pt", "Ga", "Ga", "Ga", "Ga", "Pt", "Pt", "Ga", "Ga", "Ga", "Pt", "Pt", "Ge", "Ga", "Ge", "Ge", "Ge", "Ge", "Ge", "Ge", "Ge", "Ge", "Ge", "Ge", "Ge", "Ge", "Ge", "Ge", "Ge", "Ge", "Ge", "Ge", "Ge", "Ge", "Ge", "Ge", "Ge", "Ge", "Ge", "Ge", "Ge", "Ge", "Ge", "Ge", "Ge", "Ge", "Ge", "Ge", "Ge", "Ge", "Ge", "Ge", "Ge", "Ge", "Ge", "Ge", "Ge", "Ge", "Ge", "Ge", "Ge", "Ge", "Ge", "Ge", "Ge", "Ge", "Ge", "Ge", "Ge", "Ge", "Ge", "Ge", "Ge", "Ge", "Ge", "Ge", "Ge", "Ge", "Ge", "Ge", "Ge", "Ge", "Ge", "Ge", "Ge", "Ge", "Ge", "Ge", "Ge", "Ge", "Ge", "Ge", "Ge", "Ge", "Ge", "Ge", "Ge", "Ge", "Ge", "Ge", "Ge", "Ge", "Ge", "Ge", "Ge", "Ge", "Ge", "Ge", "Ge", "Ge", "Ge", "Ge", "Ge", "Ge", "Ge", "Ge", "Ge", "Ge", "Ge", "Ge", "Ge", "Ge", "Pt", "Pt", "Pt", "Pt", "Ga", "Ga", "Pt", "Ga", "Ga", "Ga", "Ga", "Ga", "Ga", "Pt", "Pt", "Ga", "Ga", "Ga", "Ga", "Ga", "Pt", "Pt", "Ga", "Ga", "Ga", "Ga", "Ga", "Ga", "Ga", "Ga", "Ga", "Ga", "Ga", "Pt", "Pt", "Pt", "Pt", "Ga", "Ga", "Ga", "Ga", "Ga", "Ga", "Ga", "Ga", "Pt", "Pt", "Pt", "Pt", "Ga", "Ga", "Ga", "Ga", "Ga", "Ga", "Ga", "Ga", "Pt", "Pt", "Pt", "Pt"], "cartesian_positions_angstrom": [[4.014, 9.02, -15.762], [0.158, 8.986, -15.745], [2.106, 7.305, -15.83], [0.121, 11.905, -15.668], [4.17, 3.009, -15.639], [0.088, 3.12, -15.584], [6.082, 7.493, -15.606], [4.168, 11.928, -15.601], [2.104, 1.587, -15.583], [0.042, 5.862, -15.506], [4.135, 5.796, -15.516], [6.181, 1.466, -15.353], [2.086, 12.035, -13.697], [6.087, 9.217, -13.763], [6.082, 3.267, -13.65], [2.12, 3.206, -13.67], [3.873, 10.301, -13.539], [0.256, 10.347, -13.527], [2.042, 8.626, -13.628], [2.089, 6.107, -13.498], [6.101, 6.173, -13.453], [0.094, 4.613, -13.117], [4.095, 4.644, -13.067], [7.155, 0.489, -13.042], [4.751, 0.383, -12.648], [8.008, 2.442, -11.638], [4.04, 2.498, -11.551], [0.025, 9.135, -11.356], [4.014, 9.121, -11.347], [8.015, 6.5, -11.294], [4.033, 6.493, -11.259], [1.998, 2.079, -10.155], [6.047, 2.186, -10.063], [6.032, 9.838, -10.014], [2.019, 9.799, -9.983], [2.003, 6.106, -9.856], [6.034, 6.113, -9.822], [2.014, 12.004, -8.764], [6.03, 0.002, -8.762], [1.992, 4.004, -8.581], [6.029, 4.061, -8.496], [6.032, 8.049, -8.356], [2.012, 8.012, -8.34], [4.021, 0.002, -7.254], [8.033, 12.04, -7.251], [3.994, 4.008, -7.122], [8.042, 4.013, -7.101], [4.024, 8.034, -6.984], [8.03, 8.038, -6.979], [4.011, 1.981, -5.723], [4.011, 5.993, -5.656], [4.014, 10.091, -5.686], [0.003, 1.978, -5.719], [0.004, 6.001, -5.649], [0.002, 10.094, -5.682], [6.02, 10.033, -4.257], [6.02, 2.007, -4.257], [6.02, 6.02, -4.257], [2.007, 10.033, -4.257], [2.007, 2.007, -4.257], [2.007, 6.02, -4.257], [6.02, 12.04, -2.838], [6.02, 4.013, -2.838], [6.02, 8.027, -2.838], [2.007, 12.04, -2.838], [2.007, 4.013, -2.838], [2.007, 8.027, -2.838], [0.0, 8.027, -1.419], [0.0, 0.0, -1.419], [0.0, 4.013, -1.419], [4.013, 8.027, -1.419], [4.013, 0.0, -1.419], [4.013, 4.013, -1.419], [0.0, 10.033, 0.0], [0.0, 2.007, 0.0], [0.0, 6.02, 0.0], [4.013, 10.033, 0.0], [4.013, 2.007, 0.0], [4.013, 6.02, 0.0], [2.007, 6.02, 1.419], [2.007, 10.033, 1.419], [2.007, 2.007, 1.419], [6.02, 6.02, 1.419], [6.02, 10.033, 1.419], [6.02, 2.007, 1.419], [2.007, 8.027, 2.838], [2.007, 12.04, 2.838], [2.007, 4.013, 2.838], [6.02, 8.027, 2.838], [6.02, 12.04, 2.838], [6.02, 4.013, 2.838], [4.013, 4.013, 4.257], [4.013, 8.027, 4.257], [4.013, 0.0, 4.257], [8.027, 4.013, 4.257], [8.027, 8.027, 4.257], [8.027, 0.0, 4.257], [4.002, 6.011, 5.707], [4.013, 10.018, 5.666], [4.011, 2.03, 5.68], [8.031, 6.011, 5.707], [8.019, 10.018, 5.666], [8.021, 2.03, 5.68], [2.002, 9.983, 7.071], [6.016, 9.994, 7.088], [6.015, 2.056, 7.107], [2.001, 2.079, 7.101], [6.015, 5.987, 7.134], [2.002, 5.996, 7.172], [1.999, 0.005, 8.371], [6.013, 0.003, 8.425], [6.013, 7.99, 8.546], [1.997, 8.016, 8.583], [6.013, 4.02, 8.638], [1.999, 4.018, 8.679], [3.974, 0.01, 9.774], [0.023, 0.006, 9.776], [4.027, 7.992, 10.007], [7.995, 7.989, 10.012], [4.032, 4.019, 10.144], [7.991, 4.016, 10.146], [4.044, 10.109, 11.236], [7.98, 10.107, 11.241], [4.045, 1.855, 11.37], [7.975, 1.852, 11.371], [8.022, 6.07, 11.612], [3.992, 6.075, 11.605], [2.0, 10.091, 12.594], [6.008, 10.619, 12.668], [1.997, 1.727, 12.762], [6.008, 1.213, 12.781], [5.999, 6.291, 13.184], [1.996, 6.028, 13.219], [1.998, 11.813, 14.364], [1.994, 3.706, 14.463], [6.009, 8.904, 14.555], [2.005, 8.58, 14.622], [4.367, 4.581, 14.792], [7.643, 4.584, 14.777], [6.007, 2.62, 14.842], [8.022, 10.306, 14.896], [7.923, 7.349, 14.975], [4.003, 10.313, 14.906], [4.104, 7.34, 14.989], [0.337, 1.781, 15.018], [3.653, 1.775, 15.019], [0.114, 11.973, 16.816], [3.881, 11.976, 16.834], [2.002, 4.442, 16.935], [6.013, 7.632, 16.974], [2.003, 10.174, 16.919], [6.01, 10.461, 16.912], [6.016, 4.15, 16.998], [7.897, 5.89, 17.018], [4.132, 5.885, 17.04], [2.004, 7.374, 17.002], [6.012, 1.33, 17.051], [1.998, 1.575, 17.207], [4.059, 7.341, 19.167], [3.967, 1.35, 19.096], [7.976, 7.392, 19.125], [8.055, 1.337, 19.076], [7.953, 4.531, 19.17], [8.071, 10.53, 19.005], [4.074, 4.522, 19.202], [3.958, 10.582, 19.048], [1.994, 3.069, 19.174], [2.025, 8.88, 19.105], [6.014, 2.823, 19.159], [5.992, 9.052, 19.079], [1.992, 4.483, 21.301], [2.028, 10.281, 21.25], [6.038, 4.304, 21.264], [5.981, 10.436, 21.256], [6.023, 1.413, 21.29], [6.001, 7.659, 21.257], [1.976, 1.583, 21.251], [2.021, 7.479, 21.281], [8.086, 11.918, 21.161], [7.94, 6.003, 21.306], [3.925, 11.984, 21.227], [4.095, 5.955, 21.38], [8.035, 1.309, 23.316], [7.99, 7.43, 23.43], [3.966, 1.373, 23.405], [4.047, 7.286, 23.55], [3.973, 10.61, 23.392], [4.018, 4.509, 23.544], [8.05, 10.417, 23.238], [8.0, 4.575, 23.474], [5.938, 8.999, 23.457], [6.024, 2.902, 23.378], [2.076, 8.906, 23.446], [1.963, 2.988, 23.385]]}, "structure_relaxed_in_r2scan": {"lattice_angstrom": [[8.027, 0.0, 0.0], [0.0, 12.04, 0.0], [-2.133, 4.418, 41.237]], "species": ["Ga", "Ga", "Pt", "Ga", "Ga", "Ga", "Pt", "Ga", "Pt", "Ga", "Ga", "Pt", "Ga", "Ga", "Ga", "Ga", "Pt", "Pt", "Ga", "Ga", "Ga", "Pt", "Pt", "Ge", "Ga", "Ge", "Ge", "Ge", "Ge", "Ge", "Ge", "Ge", "Ge", "Ge", "Ge", "Ge", "Ge", "Ge", "Ge", "Ge", "Ge", "Ge", "Ge", "Ge", "Ge", "Ge", "Ge", "Ge", "Ge", "Ge", "Ge", "Ge", "Ge", "Ge", "Ge", "Ge", "Ge", "Ge", "Ge", "Ge", "Ge", "Ge", "Ge", "Ge", "Ge", "Ge", "Ge", "Ge", "Ge", "Ge", "Ge", "Ge", "Ge", "Ge", "Ge", "Ge", "Ge", "Ge", "Ge", "Ge", "Ge", "Ge", "Ge", "Ge", "Ge", "Ge", "Ge", "Ge", "Ge", "Ge", "Ge", "Ge", "Ge", "Ge", "Ge", "Ge", "Ge", "Ge", "Ge", "Ge", "Ge", "Ge", "Ge", "Ge", "Ge", "Ge", "Ge", "Ge", "Ge", "Ge", "Ge", "Ge", "Ge", "Ge", "Ge", "Ge", "Ge", "Ge", "Ge", "Ge", "Ge", "Ge", "Ge", "Ge", "Ge", "Ge", "Ge", "Ge", "Ge", "Ge", "Ge", "Ge", "Ge", "Pt", "Pt", "Pt", "Pt", "Ga", "Ga", "Pt", "Ga", "Ga", "Ga", "Ga", "Ga", "Ga", "Pt", "Pt", "Ga", "Ga", "Ga", "Ga", "Ga", "Pt", "Pt", "Ga", "Ga", "Ga", "Ga", "Ga", "Ga", "Ga", "Ga", "Ga", "Ga", "Ga", "Pt", "Pt", "Pt", "Pt", "Ga", "Ga", "Ga", "Ga", "Ga", "Ga", "Ga", "Ga", "Pt", "Pt", "Pt", "Pt", "Ga", "Ga", "Ga", "Ga", "Ga", "Ga", "Ga", "Ga", "Pt", "Pt", "Pt", "Pt"], "cartesian_positions_angstrom": [[4.025, 9.021, -15.764], [0.169, 9.019, -15.761], [2.104, 7.276, -15.849], [0.12, 11.915, -15.633], [4.161, 3.071, -15.648], [0.1, 3.136, -15.604], [6.108, 7.489, -15.614], [4.172, 11.925, -15.592], [2.113, 1.607, -15.634], [0.046, 5.821, -15.509], [4.147, 5.794, -15.495], [6.188, 1.49, -15.421], [2.095, 12.103, -13.656], [6.082, 9.214, -13.707], [6.088, 3.243, -13.656], [2.105, 3.156, -13.636], [3.851, 10.297, -13.578], [0.263, 10.355, -13.564], [2.032, 8.617, -13.6], [2.089, 6.121, -13.47], [6.104, 6.207, -13.434], [0.081, 4.628, -13.105], [4.094, 4.628, -13.073], [7.105, 0.49, -13.029], [4.708, 0.347, -12.566], [8.002, 2.445, -11.621], [4.05, 2.508, -11.506], [0.023, 9.13, -11.369], [4.022, 9.12, -11.356], [8.023, 6.5, -11.266], [4.052, 6.49, -11.247], [1.995, 2.081, -10.125], [6.053, 2.175, -10.028], [6.039, 9.844, -10.024], [2.019, 9.806, -9.993], [2.017, 6.095, -9.848], [6.045, 6.094, -9.807], [2.011, 12.002, -8.75], [6.028, -0.004, -8.745], [1.99, 4.004, -8.563], [6.037, 4.05, -8.469], [6.028, 8.047, -8.368], [2.009, 8.015, -8.352], [4.02, -0.007, -7.247], [8.032, 12.031, -7.244], [3.994, 4.006, -7.107], [8.049, 4.02, -7.078], [4.022, 8.03, -6.994], [8.028, 8.033, -6.99], [4.011, 1.975, -5.72], [4.011, 5.997, -5.656], [4.013, 10.082, -5.687], [0.004, 1.974, -5.717], [0.004, 6.008, -5.644], [0.002, 10.084, -5.684], [6.02, 10.033, -4.257], [6.02, 2.007, -4.257], [6.02, 6.02, -4.257], [2.007, 10.033, -4.257], [2.007, 2.007, -4.257], [2.007, 6.02, -4.257], [6.02, 12.04, -2.838], [6.02, 4.013, -2.838], [6.02, 8.027, -2.838], [2.007, 12.04, -2.838], [2.007, 4.013, -2.838], [2.007, 8.027, -2.838], [0.0, 8.027, -1.419], [0.0, 0.0, -1.419], [0.0, 4.013, -1.419], [4.013, 8.027, -1.419], [4.013, 0.0, -1.419], [4.013, 4.013, -1.419], [0.0, 10.033, 0.0], [0.0, 2.007, 0.0], [0.0, 6.02, 0.0], [4.013, 10.033, 0.0], [4.013, 2.007, 0.0], [4.013, 6.02, 0.0], [2.007, 6.02, 1.419], [2.007, 10.033, 1.419], [2.007, 2.007, 1.419], [6.02, 6.02, 1.419], [6.02, 10.033, 1.419], [6.02, 2.007, 1.419], [2.007, 8.027, 2.838], [2.007, 12.04, 2.838], [2.007, 4.013, 2.838], [6.02, 8.027, 2.838], [6.02, 12.04, 2.838], [6.02, 4.013, 2.838], [4.013, 4.013, 4.257], [4.013, 8.027, 4.257], [4.013, 0.0, 4.257], [8.027, 4.013, 4.257], [8.027, 8.027, 4.257], [8.027, 0.0, 4.257], [4.001, 6.011, 5.702], [4.015, 10.018, 5.667], [4.011, 2.03, 5.676], [8.036, 6.011, 5.702], [8.021, 10.019, 5.667], [8.024, 2.03, 5.676], [2.004, 9.992, 7.071], [6.018, 10.002, 7.087], [6.017, 2.048, 7.097], [2.003, 2.072, 7.095], [6.018, 5.993, 7.121], [2.004, 5.999, 7.168], [2.003, 0.007, 8.376], [6.016, 0.007, 8.425], [6.017, 7.994, 8.53], [2.004, 8.025, 8.572], [6.016, 4.02, 8.604], [2.001, 4.012, 8.659], [3.98, 0.018, 9.773], [0.025, 0.019, 9.773], [4.035, 8.003, 9.988], [7.999, 8.006, 9.99], [4.038, 4.016, 10.102], [7.992, 4.017, 10.105], [4.056, 10.12, 11.23], [7.977, 10.123, 11.233], [4.06, 1.871, 11.353], [7.965, 1.87, 11.354], [8.03, 6.071, 11.545], [4.001, 6.067, 11.543], [2.005, 10.101, 12.576], [6.014, 10.661, 12.668], [1.999, 1.773, 12.745], [6.01, 1.23, 12.789], [6.014, 6.309, 13.128], [2.003, 6.022, 13.146], [1.996, 11.833, 14.351], [1.987, 3.711, 14.45], [6.006, 8.966, 14.59], [2.008, 8.552, 14.567], [4.342, 4.601, 14.814], [7.657, 4.609, 14.785], [6.005, 2.654, 14.855], [8.051, 10.312, 14.881], [7.907, 7.356, 14.954], [3.976, 10.33, 14.882], [4.124, 7.333, 14.963], [0.316, 1.75, 15.002], [3.668, 1.748, 15.005], [0.122, 11.968, 16.825], [3.884, 11.972, 16.845], [1.998, 4.417, 16.973], [6.009, 7.628, 16.958], [2.005, 10.167, 16.901], [6.011, 10.44, 16.916], [6.01, 4.181, 17.026], [7.919, 5.907, 17.013], [4.104, 5.9, 17.045], [2.006, 7.424, 16.972], [6.017, 1.361, 17.065], [2.001, 1.631, 17.153], [4.036, 7.332, 19.177], [3.98, 1.326, 19.101], [7.996, 7.383, 19.121], [8.05, 1.324, 19.064], [7.978, 4.531, 19.145], [8.038, 10.532, 19.015], [4.062, 4.53, 19.19], [3.988, 10.573, 19.059], [2.006, 3.036, 19.236], [2.024, 8.9, 19.104], [6.019, 2.842, 19.207], [5.991, 9.012, 19.081], [1.998, 4.418, 21.343], [2.018, 10.309, 21.25], [6.029, 4.349, 21.282], [5.998, 10.348, 21.271], [6.027, 1.454, 21.323], [6.006, 7.615, 21.241], [1.992, 1.499, 21.285], [2.022, 7.552, 21.285], [8.04, 11.918, 21.17], [8.003, 5.995, 21.294], [3.995, 11.952, 21.264], [4.043, 5.957, 21.408], [8.024, 1.271, 23.362], [8.018, 7.386, 23.438], [3.998, 1.33, 23.468], [4.008, 7.3, 23.576], [3.998, 10.571, 23.428], [4.012, 4.498, 23.582], [8.018, 10.432, 23.241], [8.023, 4.558, 23.492], [5.968, 8.944, 23.46], [6.044, 2.914, 23.405], [2.04, 8.941, 23.455], [1.976, 2.925, 23.413]]}}, {"contact_face": "(110)", "contact_strains_percent": [1.4, -4.4], "area_angstrom2": 96.6, "formula": "Ga56Ge108Pt29", "electron_barrier_eV": 0.74, "hole_barrier_eV": -0.09, "interface_energy_J_per_m2": 0.88, "rough_electron_barriers_at_the_semiconductors_upper_and_lower_faces_from_the_field_in_its_middle_eV": [0.83, 0.66], "k_mesh": [6, 2, 1], "largest_force_eV_per_angstrom": 0.044, "relaxation_settled": true, "thickest_mixed_layer_angstrom": 0.6, "contact_atoms": 85, "contact_atoms_over_3.6_angstrom_from_the_semiconductors": 60, "structure_from_the_learned_potential": {"lattice_angstrom": [[4.013, 4.013, 0.0], [-12.04, 12.04, 0.0], [5.852, -3.438, 41.35]], "species": ["Ga", "Ga", "Ga", "Ga", "Pt", "Pt", "Pt", "Ga", "Pt", "Ga", "Ga", "Ga", "Ga", "Ga", "Ga", "Ga", "Ga", "Ga", "Pt", "Ga", "Pt", "Pt", "Pt", "Ga", "Ge", "Ge", "Ge", "Ge", "Ge", "Ge", "Ge", "Ge", "Ge", "Ge", "Ge", "Ge", "Ge", "Ge", "Ge", "Ge", "Ge", "Ge", "Ge", "Ge", "Ge", "Ge", "Ge", "Ge", "Ge", "Ge", "Ge", "Ge", "Ge", "Ge", "Ge", "Ge", "Ge", "Ge", "Ge", "Ge", "Ge", "Ge", "Ge", "Ge", "Ge", "Ge", "Ge", "Ge", "Ge", "Ge", "Ge", "Ge", "Ge", "Ge", "Ge", "Ge", "Ge", "Ge", "Ge", "Ge", "Ge", "Ge", "Ge", "Ge", "Ge", "Ge", "Ge", "Ge", "Ge", "Ge", "Ge", "Ge", "Ge", "Ge", "Ge", "Ge", "Ge", "Ge", "Ge", "Ge", "Ge", "Ge", "Ge", "Ge", "Ge", "Ge", "Ge", "Ge", "Ge", "Ge", "Ge", "Ge", "Ge", "Ge", "Ge", "Ge", "Ge", "Ge", "Ge", "Ge", "Ge", "Ge", "Ge", "Ge", "Ge", "Ge", "Ge", "Ge", "Ge", "Ge", "Ge", "Pt", "Ge", "Ga", "Ga", "Pt", "Pt", "Pt", "Ga", "Ga", "Ga", "Ga", "Ga", "Pt", "Ga", "Ga", "Pt", "Ga", "Ga", "Ga", "Ga", "Pt", "Pt", "Pt", "Ga", "Ga", "Ga", "Pt", "Pt", "Pt", "Pt", "Ga", "Ga", "Ga", "Ga", "Ga", "Ga", "Ga", "Ga", "Pt", "Pt", "Pt", "Pt", "Ga", "Ga", "Ga", "Ga", "Ga", "Ga", "Ga", "Ga", "Pt", "Pt", "Pt", "Pt", "Ga", "Ga", "Ga", "Ga", "Ga", "Ga", "Ga", "Ga"], "cartesian_positions_angstrom": [[-3.412, 7.649, -17.086], [-4.607, 12.568, -17.137], [-0.439, 4.67, -17.042], [-7.546, 15.557, -17.107], [-7.124, 13.023, -17.122], [-0.902, 7.191, -17.071], [2.015, 4.084, -16.936], [-9.634, 13.563, -16.977], [-4.013, 10.107, -16.952], [-2.397, 2.667, -16.966], [-6.614, 10.505, -16.985], [-5.424, 5.699, -16.962], [-8.152, 11.969, -15.05], [-3.849, 4.217, -15.008], [-6.123, 14.031, -15.041], [-1.893, 6.189, -14.981], [-1.117, 1.236, -14.88], [-5.174, 9.178, -14.928], [-1.36, 3.744, -14.845], [-6.885, 6.982, -14.889], [-4.357, 6.797, -14.85], [-10.636, 12.463, -14.864], [-7.696, 9.377, -14.882], [1.323, 2.976, -14.742], [0.017, 0.061, -12.848], [-4.644, 12.193, -12.835], [-0.044, 3.964, -12.793], [-3.352, 7.901, -12.796], [-7.24, 12.125, -12.76], [-0.752, 7.951, -12.726], [-3.988, 10.055, -11.568], [-7.954, 14.098, -11.43], [-0.048, 5.983, -11.394], [-7.971, 10.116, -11.405], [-4.039, 5.959, -11.38], [-0.006, 1.999, -11.337], [-5.95, 9.978, -10.014], [-9.986, 14.039, -9.98], [-2.047, 10.114, -9.997], [1.974, 6.033, -9.952], [-9.986, 10.168, -9.952], [-2.031, 5.901, -9.926], [-5.982, 12.063, -8.618], [-2.031, 8.024, -8.607], [2.011, 4.01, -8.549], [-6.011, 8.043, -8.51], [-10.001, 12.1, -8.478], [-2.024, 3.964, -8.461], [-7.966, 12.055, -7.119], [-4.021, 12.056, -7.119], [-3.996, 8.026, -7.112], [-0.05, 8.021, -7.109], [4.013, 4.031, -7.103], [0.014, 3.995, -7.093], [-8.023, 10.045, -5.688], [-8.017, 14.055, -5.685], [-4.015, 6.02, -5.685], [-4.012, 10.041, -5.691], [0.001, 2.005, -5.666], [-0.006, 6.016, -5.682], [-2.007, 10.033, -4.257], [-6.02, 10.033, -4.257], [2.007, 6.02, -4.257], [-2.007, 6.02, -4.257], [-6.02, 14.047, -4.257], [2.007, 2.007, -4.257], [-6.02, 8.027, -2.838], [-6.02, 12.04, -2.838], [-2.007, 4.013, -2.838], [-2.007, 8.027, -2.838], [-10.033, 12.04, -2.838], [2.007, 4.013, -2.838], [0.0, 8.027, -1.419], [-4.013, 8.027, -1.419], [4.013, 4.013, -1.419], [0.0, 4.013, -1.419], [-4.013, 12.04, -1.419], [-8.027, 12.04, -1.419], [-4.013, 6.02, 0.0], [-4.013, 10.033, 0.0], [0.0, 2.007, 0.0], [0.0, 6.02, 0.0], [-8.027, 10.033, 0.0], [-8.027, 14.047, 0.0], [2.007, 6.02, 1.419], [-2.007, 6.02, 1.419], [-6.02, 14.047, 1.419], [2.007, 2.007, 1.419], [-2.007, 10.033, 1.419], [-6.02, 10.033, 1.419], [-2.007, 4.013, 2.838], [-2.007, 8.027, 2.838], [-10.033, 12.04, 2.838], [2.007, 4.013, 2.838], [-6.02, 8.027, 2.838], [-6.02, 12.04, 2.838], [4.013, 4.013, 4.257], [0.0, 4.013, 4.257], [-4.013, 12.04, 4.257], [-8.027, 12.04, 4.257], [0.0, 8.027, 4.257], [-4.013, 8.027, 4.257], [0.027, 2.017, 5.696], [0.019, 6.016, 5.674], [-8.058, 10.036, 5.676], [-8.054, 14.037, 5.705], [-4.018, 6.01, 5.676], [-4.016, 10.041, 5.681], [-1.996, 5.969, 7.073], [-6.046, 10.093, 7.079], [-1.99, 2.042, 7.103], [-2.007, 10.007, 7.111], [-6.041, 14.03, 7.122], [1.998, 2.0, 7.192], [-6.012, 8.078, 8.446], [-2.0, 7.938, 8.504], [2.044, 4.094, 8.552], [-10.109, 11.97, 8.598], [-6.064, 12.046, 8.593], [-2.008, 4.02, 8.579], [-3.958, 11.972, 9.905], [-4.035, 7.992, 9.909], [0.037, 4.053, 9.956], [-8.105, 12.107, 10.04], [-0.035, 8.045, 10.0], [-8.093, 15.97, 10.153], [0.784, 2.062, 11.249], [-3.369, 9.97, 11.275], [-7.957, 9.947, 11.324], [-4.768, 6.026, 11.291], [-0.096, 6.045, 11.412], [-8.676, 13.983, 11.544], [-6.249, 14.186, 12.158], [-9.802, 12.366, 13.416], [1.232, 5.505, 13.464], [1.369, 2.921, 13.515], [-1.458, 6.148, 13.476], [-4.288, 9.455, 13.536], [-6.823, 9.94, 13.596], [-3.926, 6.801, 13.556], [-1.858, 8.641, 13.532], [-1.032, 3.676, 13.64], [-4.83, 11.898, 13.729], [-7.25, 12.492, 13.716], [-8.204, 14.904, 13.881], [-5.34, 8.3, 15.557], [-2.168, 2.642, 15.666], [-8.41, 11.433, 15.738], [2.408, 4.179, 15.723], [-0.626, 7.19, 15.68], [-2.546, 5.199, 15.604], [-7.818, 8.911, 15.772], [-5.044, 5.744, 15.635], [-10.986, 11.926, 15.735], [0.374, 2.298, 15.768], [-3.482, 10.374, 15.804], [-6.336, 13.428, 15.883], [-1.666, 6.178, 17.827], [-4.58, 9.285, 17.842], [-7.457, 12.412, 17.928], [1.417, 3.27, 17.888], [-1.143, 3.67, 17.83], [-4.159, 6.75, 17.831], [-7.048, 9.892, 17.993], [-9.994, 12.815, 17.913], [-8.076, 14.901, 17.827], [0.854, 5.762, 17.871], [-2.069, 8.702, 17.746], [-4.941, 11.838, 17.851], [-5.192, 5.668, 19.933], [-8.085, 8.784, 20.081], [-11.099, 11.799, 20.0], [-2.152, 2.698, 20.028], [-0.67, 7.167, 20.005], [-3.668, 10.264, 20.043], [-6.563, 13.319, 20.131], [2.425, 4.209, 20.053], [0.38, 2.267, 20.003], [-2.674, 5.201, 19.972], [-5.591, 8.199, 19.949], [-8.566, 11.317, 19.993], [-4.7, 9.184, 22.141], [-7.625, 12.249, 22.194], [1.372, 3.217, 22.18], [-1.694, 6.145, 22.142], [-4.233, 6.643, 22.133], [-7.194, 9.739, 22.282], [-10.122, 12.772, 22.152], [-1.148, 3.631, 22.215], [0.836, 5.734, 22.189], [-2.202, 8.647, 22.054], [-5.101, 11.717, 22.196], [-8.118, 14.787, 22.148]]}, "structure_relaxed_in_r2scan": {"lattice_angstrom": [[4.013, 4.013, 0.0], [-12.04, 12.04, 0.0], [5.806, -3.317, 41.243]], "species": ["Ga", "Ga", "Ga", "Ga", "Pt", "Pt", "Pt", "Ga", "Pt", "Ga", "Ga", "Ga", "Ga", "Ga", "Ga", "Ga", "Ga", "Ga", "Pt", "Ga", "Pt", "Pt", "Pt", "Ga", "Ge", "Ge", "Ge", "Ge", "Ge", "Ge", "Ge", "Ge", "Ge", "Ge", "Ge", "Ge", "Ge", "Ge", "Ge", "Ge", "Ge", "Ge", "Ge", "Ge", "Ge", "Ge", "Ge", "Ge", "Ge", "Ge", "Ge", "Ge", "Ge", "Ge", "Ge", "Ge", "Ge", "Ge", "Ge", "Ge", "Ge", "Ge", "Ge", "Ge", "Ge", "Ge", "Ge", "Ge", "Ge", "Ge", "Ge", "Ge", "Ge", "Ge", "Ge", "Ge", "Ge", "Ge", "Ge", "Ge", "Ge", "Ge", "Ge", "Ge", "Ge", "Ge", "Ge", "Ge", "Ge", "Ge", "Ge", "Ge", "Ge", "Ge", "Ge", "Ge", "Ge", "Ge", "Ge", "Ge", "Ge", "Ge", "Ge", "Ge", "Ge", "Ge", "Ge", "Ge", "Ge", "Ge", "Ge", "Ge", "Ge", "Ge", "Ge", "Ge", "Ge", "Ge", "Ge", "Ge", "Ge", "Ge", "Ge", "Ge", "Ge", "Ge", "Ge", "Ge", "Ge", "Ge", "Ge", "Pt", "Ge", "Ga", "Ga", "Pt", "Pt", "Pt", "Ga", "Ga", "Ga", "Ga", "Ga", "Pt", "Ga", "Ga", "Pt", "Ga", "Ga", "Ga", "Ga", "Pt", "Pt", "Pt", "Ga", "Ga", "Ga", "Pt", "Pt", "Pt", "Pt", "Ga", "Ga", "Ga", "Ga", "Ga", "Ga", "Ga", "Ga", "Pt", "Pt", "Pt", "Pt", "Ga", "Ga", "Ga", "Ga", "Ga", "Ga", "Ga", "Ga", "Pt", "Pt", "Pt", "Pt", "Ga", "Ga", "Ga", "Ga", "Ga", "Ga", "Ga", "Ga"], "cartesian_positions_angstrom": [[-3.375, 7.61, -17.035], [-4.64, 12.52, -17.078], [-0.413, 4.699, -16.983], [-7.526, 15.49, -17.078], [-7.152, 12.971, -17.131], [-0.865, 7.208, -17.05], [2.052, 4.088, -16.852], [-9.646, 13.558, -16.944], [-4.037, 10.063, -16.874], [-2.365, 2.648, -16.915], [-6.63, 10.459, -16.949], [-5.458, 5.687, -16.888], [-8.173, 11.933, -15.035], [-3.842, 4.237, -14.987], [-6.178, 13.98, -15.008], [-1.854, 6.236, -14.915], [-1.208, 1.251, -14.758], [-5.202, 9.189, -14.835], [-1.353, 3.776, -14.788], [-6.896, 6.971, -14.835], [-4.336, 6.809, -14.814], [-10.676, 12.423, -14.842], [-7.751, 9.35, -14.847], [1.295, 2.928, -14.725], [0.006, 0.058, -12.795], [-4.659, 12.176, -12.775], [-0.002, 3.985, -12.75], [-3.361, 7.932, -12.749], [-7.232, 12.108, -12.72], [-0.787, 7.98, -12.688], [-4.003, 10.057, -11.502], [-7.994, 14.073, -11.401], [-0.014, 6.021, -11.374], [-8.004, 10.103, -11.375], [-4.029, 5.982, -11.36], [0.001, 2.008, -11.304], [-5.983, 9.981, -9.989], [-9.997, 14.041, -9.935], [-2.035, 10.112, -9.977], [1.987, 6.045, -9.917], [-10.016, 10.169, -9.936], [-2.015, 5.909, -9.923], [-5.992, 12.064, -8.611], [-2.029, 8.026, -8.603], [2.011, 4.019, -8.532], [-6.017, 8.041, -8.49], [-10.016, 12.093, -8.458], [-2.014, 3.981, -8.448], [-7.976, 12.052, -7.112], [-4.029, 12.057, -7.113], [-3.994, 8.026, -7.11], [-0.044, 8.028, -7.108], [4.008, 4.034, -7.085], [0.016, 4.004, -7.081], [-8.024, 10.044, -5.683], [-8.018, 14.053, -5.681], [-4.016, 6.023, -5.683], [-4.013, 10.041, -5.689], [0.0, 2.011, -5.659], [-0.006, 6.024, -5.68], [-2.007, 10.033, -4.257], [-6.02, 10.033, -4.257], [2.007, 6.02, -4.257], [-2.007, 6.02, -4.257], [-6.02, 14.047, -4.257], [2.007, 2.007, -4.257], [-6.02, 8.027, -2.838], [-6.02, 12.04, -2.838], [-2.007, 4.013, -2.838], [-2.007, 8.027, -2.838], [-10.033, 12.04, -2.838], [2.007, 4.013, -2.838], [0.0, 8.027, -1.419], [-4.013, 8.027, -1.419], [4.013, 4.013, -1.419], [0.0, 4.013, -1.419], [-4.013, 12.04, -1.419], [-8.027, 12.04, -1.419], [-4.013, 6.02, 0.0], [-4.013, 10.033, 0.0], [0.0, 2.007, 0.0], [0.0, 6.02, 0.0], [-8.027, 10.033, 0.0], [-8.027, 14.047, 0.0], [2.007, 6.02, 1.419], [-2.007, 6.02, 1.419], [-6.02, 14.047, 1.419], [2.007, 2.007, 1.419], [-2.007, 10.033, 1.419], [-6.02, 10.033, 1.419], [-2.007, 4.013, 2.838], [-2.007, 8.027, 2.838], [-10.033, 12.04, 2.838], [2.007, 4.013, 2.838], [-6.02, 8.027, 2.838], [-6.02, 12.04, 2.838], [4.013, 4.013, 4.257], [0.0, 4.013, 4.257], [-4.013, 12.04, 4.257], [-8.027, 12.04, 4.257], [0.0, 8.027, 4.257], [-4.013, 8.027, 4.257], [0.032, 2.017, 5.688], [0.025, 6.017, 5.668], [-8.042, 10.039, 5.672], [-8.045, 14.036, 5.697], [-4.012, 6.009, 5.677], [-4.003, 10.04, 5.685], [-1.984, 5.972, 7.066], [-6.032, 10.088, 7.077], [-1.983, 2.034, 7.087], [-1.995, 10.012, 7.12], [-6.028, 14.031, 7.105], [2.008, 1.997, 7.17], [-5.994, 8.078, 8.453], [-1.988, 7.937, 8.498], [2.068, 4.081, 8.52], [-10.103, 11.976, 8.576], [-6.05, 12.051, 8.584], [-1.978, 4.014, 8.554], [-3.946, 11.998, 9.904], [-4.018, 8.019, 9.91], [0.07, 4.043, 9.938], [-8.092, 12.135, 10.002], [-0.005, 8.061, 9.972], [-8.075, 15.994, 10.121], [0.834, 2.063, 11.222], [-3.362, 10.002, 11.279], [-7.924, 9.989, 11.335], [-4.782, 6.03, 11.253], [-0.059, 6.044, 11.372], [-8.651, 13.994, 11.539], [-6.231, 14.215, 12.148], [-9.736, 12.384, 13.383], [1.185, 5.44, 13.475], [1.347, 2.873, 13.559], [-1.497, 6.074, 13.404], [-4.222, 9.503, 13.582], [-6.779, 9.944, 13.64], [-3.952, 6.804, 13.536], [-1.829, 8.569, 13.399], [-1.063, 3.584, 13.616], [-4.756, 11.952, 13.701], [-7.198, 12.497, 13.698], [-8.208, 15.022, 13.769], [-5.292, 8.23, 15.505], [-2.223, 2.579, 15.668], [-8.396, 11.418, 15.687], [2.423, 4.139, 15.737], [-0.676, 7.139, 15.626], [-2.585, 5.129, 15.548], [-7.738, 8.905, 15.827], [-5.086, 5.659, 15.546], [-10.977, 11.915, 15.671], [0.322, 2.264, 15.785], [-3.47, 10.387, 15.846], [-6.28, 13.434, 15.85], [-1.703, 6.102, 17.762], [-4.634, 9.264, 17.794], [-7.41, 12.429, 17.878], [1.408, 3.195, 17.897], [-1.164, 3.601, 17.849], [-4.182, 6.713, 17.745], [-7.071, 9.926, 18.041], [-9.935, 12.757, 17.834], [-8.068, 14.919, 17.784], [0.803, 5.7, 17.873], [-2.111, 8.628, 17.673], [-4.92, 11.841, 17.861], [-5.244, 5.643, 19.82], [-8.054, 8.813, 20.102], [-11.055, 11.857, 19.921], [-2.221, 2.651, 20.045], [-0.727, 7.148, 19.934], [-3.699, 10.292, 19.975], [-6.526, 13.373, 20.065], [2.462, 4.187, 20.012], [0.302, 2.293, 20.01], [-2.734, 5.171, 19.913], [-5.586, 8.156, 19.897], [-8.546, 11.353, 19.98], [-4.753, 9.222, 22.066], [-7.566, 12.382, 22.15], [1.358, 3.256, 22.143], [-1.765, 6.142, 22.083], [-4.291, 6.673, 22.022], [-7.221, 9.853, 22.272], [-10.072, 12.815, 22.072], [-1.178, 3.635, 22.178], [0.761, 5.778, 22.195], [-2.239, 8.648, 21.958], [-5.073, 11.771, 22.196], [-8.126, 14.906, 22.078]]}}, {"contact_face": "(100)", "contact_strains_percent": [-4.4, -4.4], "area_angstrom2": 80.5, "formula": "Ga40Ge73Pt24", "electron_barrier_eV": 0.68, "hole_barrier_eV": -0.03, "interface_energy_J_per_m2": 0.93, "rough_electron_barriers_at_the_semiconductors_upper_and_lower_faces_from_the_field_in_its_middle_eV": [0.57, 0.8], "k_mesh": [4, 4, 1], "largest_force_eV_per_angstrom": 0.092, "relaxation_settled": true, "thickest_mixed_layer_angstrom": 0.0, "contact_atoms": 64, "contact_atoms_over_3.6_angstrom_from_the_semiconductors": 36, "structure_from_the_learned_potential": {"lattice_angstrom": [[4.013, 8.027, 0.0], [-8.027, 4.013, 0.0], [2.483, -1.194, 34.491]], "species": ["Pt", "Pt", "Pt", "Pt", "Pt", "Ga", "Ga", "Ga", "Ga", "Ga", "Ga", "Ga", "Ga", "Ga", "Ga", "Pt", "Pt", "Pt", "Pt", "Ge", "Ge", "Ge", "Ge", "Ge", "Ge", "Ge", "Ge", "Ge", "Ge", "Ge", "Ge", "Ge", "Ge", "Ge", "Ge", "Ge", "Ge", "Ge", "Ge", "Ge", "Ge", "Ge", "Ge", "Ge", "Ge", "Ge", "Ge", "Ge", "Ge", "Ge", "Ge", "Ge", "Ge", "Ge", "Ge", "Ge", "Ge", "Ge", "Ge", "Ge", "Ge", "Ge", "Ge", "Ge", "Ge", "Ge", "Ge", "Ge", "Ge", "Ge", "Ge", "Ge", "Ge", "Ge", "Ge", "Ge", "Ge", "Ge", "Ge", "Ge", "Ge", "Ge", "Ge", "Ge", "Ge", "Ge", "Ge", "Ge", "Ge", "Ge", "Ge", "Ge", "Pt", "Pt", "Pt", "Pt", "Pt", "Ga", "Ga", "Ga", "Ga", "Ga", "Ga", "Ga", "Ga", "Ga", "Ga", "Pt", "Pt", "Pt", "Pt", "Pt", "Ga", "Ga", "Ga", "Ga", "Ga", "Ga", "Ga", "Ga", "Ga", "Ga", "Pt", "Pt", "Pt", "Pt", "Pt", "Ga", "Ga", "Ga", "Ga", "Ga", "Ga", "Ga", "Ga", "Ga", "Ga"], "cartesian_positions_angstrom": [[-1.114, 2.902, -13.66], [1.547, 5.02, -13.643], [-0.434, 8.332, -13.601], [-2.953, 11.567, -13.608], [-3.888, 6.016, -13.485], [1.338, 9.459, -12.252], [-0.083, 1.142, -12.079], [-4.822, 10.45, -12.342], [0.55, 6.726, -11.857], [-2.45, 4.486, -12.084], [-1.603, 10.029, -12.126], [-2.279, 7.368, -12.026], [-5.207, 7.49, -11.862], [0.158, 4.011, -11.635], [-5.307, 4.676, -11.778], [-3.726, 2.922, -10.583], [-3.603, 9.104, -10.72], [-1.216, 5.855, -10.29], [-6.772, 6.142, -10.229], [2.17, 6.094, -9.811], [-1.458, 1.852, -9.754], [-1.758, 10.12, -9.444], [-2.038, 4.13, -8.704], [-1.957, 7.711, -8.715], [-6.093, 7.923, -8.624], [-6.122, 4.358, -8.562], [2.088, 7.992, -8.313], [-3.994, 7.929, -7.221], [-4.035, 4.125, -7.184], [-0.054, 4.024, -7.139], [-0.044, 8.031, -7.11], [-7.961, 3.996, -6.959], [-0.016, 10.093, -5.738], [-4.006, 6.034, -5.666], [-3.988, 9.94, -5.703], [-0.005, 2.042, -5.656], [-0.009, 6.021, -5.684], [2.007, 6.02, -4.257], [-2.007, 2.007, -4.257], [-2.007, 6.02, -4.257], [-2.007, 10.033, -4.257], [-6.02, 6.02, -4.257], [2.007, 8.027, -2.838], [-2.007, 4.013, -2.838], [-2.007, 8.027, -2.838], [-6.02, 4.013, -2.838], [-6.02, 8.027, -2.838], [-4.013, 8.027, -1.419], [0.0, 0.0, -1.419], [0.0, 4.013, -1.419], [0.0, 8.027, -1.419], [-4.013, 4.013, -1.419], [-4.013, 10.033, 0.0], [0.0, 2.007, 0.0], [0.0, 6.02, 0.0], [0.0, 10.033, 0.0], [-4.013, 6.02, 0.0], [-2.007, 6.02, 1.419], [-2.007, 10.033, 1.419], [-6.02, 6.02, 1.419], [2.007, 6.02, 1.419], [-2.007, 2.007, 1.419], [-2.007, 8.027, 2.838], [-6.02, 4.013, 2.838], [-6.02, 8.027, 2.838], [2.007, 8.027, 2.838], [-2.007, 4.013, 2.838], [0.0, 4.013, 4.257], [0.0, 8.027, 4.257], [-4.013, 4.013, 4.257], [-4.013, 8.027, 4.257], [0.0, 0.0, 4.257], [-0.016, 6.018, 5.681], [-0.045, 10.032, 5.695], [-3.978, 6.029, 5.7], [-4.074, 10.017, 5.72], [0.066, 2.014, 5.649], [-1.96, 2.031, 6.991], [-1.977, 6.089, 7.15], [-5.979, 6.01, 7.136], [1.926, 5.979, 7.174], [-2.076, 10.013, 7.171], [-1.975, 4.023, 8.438], [1.969, 8.092, 8.452], [-6.12, 4.017, 8.559], [-5.952, 7.976, 8.649], [-2.011, 8.031, 8.706], [-4.007, 3.625, 9.741], [-0.096, 3.445, 9.936], [-0.142, 0.088, 9.988], [0.407, 9.18, 10.066], [-3.896, 7.773, 10.373], [-1.315, 7.819, 11.196], [1.794, 4.473, 11.221], [-1.369, 1.874, 11.359], [-3.456, 10.225, 11.438], [-3.992, 5.378, 11.454], [0.234, 6.118, 12.4], [-5.664, 3.822, 12.65], [-2.726, 3.576, 12.798], [0.758, 8.826, 12.752], [3.569, 8.133, 12.914], [0.132, 3.23, 12.867], [-5.235, 6.756, 13.081], [-2.463, 6.476, 13.09], [-5.052, 9.469, 13.202], [-2.081, 9.152, 13.21], [1.697, 7.186, 14.444], [-6.887, 5.403, 14.381], [-4.351, 2.375, 14.436], [-1.044, 4.885, 14.364], [-3.732, 7.991, 14.751], [-2.711, 3.605, 15.91], [-5.364, 6.669, 16.14], [0.278, 6.043, 16.194], [-2.014, 9.229, 16.149], [-0.529, 0.321, 16.018], [-2.394, 6.355, 16.123], [-5.023, 9.635, 16.175], [0.733, 8.846, 16.198], [-5.657, 3.898, 16.033], [-0.027, 3.104, 15.911], [-0.884, 7.63, 17.804], [-3.319, 10.819, 17.677], [-1.573, 2.041, 17.684], [-3.974, 5.04, 17.598], [1.354, 4.321, 17.674], [-2.528, 6.362, 19.311], [-4.969, 9.562, 19.178], [0.82, 8.793, 19.297], [-5.641, 3.94, 19.22], [-0.114, 3.239, 19.436], [-2.195, 9.168, 19.333], [-0.369, 0.431, 19.306], [-2.865, 3.541, 19.328], [-5.278, 6.712, 18.984], [0.285, 5.988, 19.392]]}, "structure_relaxed_in_r2scan": {"lattice_angstrom": [[4.013, 8.027, 0.0], [-8.027, 4.013, 0.0], [2.489, -1.19, 34.514]], "species": ["Pt", "Pt", "Pt", "Pt", "Pt", "Ga", "Ga", "Ga", "Ga", "Ga", "Ga", "Ga", "Ga", "Ga", "Ga", "Pt", "Pt", "Pt", "Pt", "Ge", "Ge", "Ge", "Ge", "Ge", "Ge", "Ge", "Ge", "Ge", "Ge", "Ge", "Ge", "Ge", "Ge", "Ge", "Ge", "Ge", "Ge", "Ge", "Ge", "Ge", "Ge", "Ge", "Ge", "Ge", "Ge", "Ge", "Ge", "Ge", "Ge", "Ge", "Ge", "Ge", "Ge", "Ge", "Ge", "Ge", "Ge", "Ge", "Ge", "Ge", "Ge", "Ge", "Ge", "Ge", "Ge", "Ge", "Ge", "Ge", "Ge", "Ge", "Ge", "Ge", "Ge", "Ge", "Ge", "Ge", "Ge", "Ge", "Ge", "Ge", "Ge", "Ge", "Ge", "Ge", "Ge", "Ge", "Ge", "Ge", "Ge", "Ge", "Ge", "Ge", "Pt", "Pt", "Pt", "Pt", "Pt", "Ga", "Ga", "Ga", "Ga", "Ga", "Ga", "Ga", "Ga", "Ga", "Ga", "Pt", "Pt", "Pt", "Pt", "Pt", "Ga", "Ga", "Ga", "Ga", "Ga", "Ga", "Ga", "Ga", "Ga", "Ga", "Pt", "Pt", "Pt", "Pt", "Pt", "Ga", "Ga", "Ga", "Ga", "Ga", "Ga", "Ga", "Ga", "Ga", "Ga"], "cartesian_positions_angstrom": [[-1.18, 2.883, -13.64], [1.575, 5.075, -13.603], [-0.421, 8.254, -13.551], [-2.918, 11.646, -13.651], [-3.901, 5.98, -13.528], [1.332, 9.363, -12.162], [-0.121, 1.151, -12.041], [-4.827, 10.58, -12.325], [0.577, 6.708, -11.713], [-2.477, 4.479, -12.077], [-1.604, 10.045, -12.169], [-2.299, 7.345, -12.026], [-5.2, 7.472, -11.862], [0.136, 4.016, -11.645], [-5.322, 4.683, -11.759], [-3.759, 2.902, -10.6], [-3.587, 9.137, -10.819], [-1.288, 5.834, -10.288], [-6.773, 6.157, -10.241], [2.276, 6.087, -9.774], [-1.468, 1.848, -9.724], [-1.815, 10.126, -9.442], [-2.03, 4.104, -8.668], [-1.936, 7.688, -8.689], [-6.096, 7.928, -8.621], [-6.148, 4.381, -8.56], [2.094, 7.988, -8.286], [-3.999, 7.94, -7.228], [-4.048, 4.107, -7.189], [-0.042, 4.028, -7.121], [-0.031, 8.012, -7.087], [-7.962, 4.011, -6.927], [-0.016, 10.084, -5.734], [-4.008, 6.033, -5.674], [-3.989, 9.939, -5.696], [-0.006, 2.054, -5.636], [-0.002, 6.014, -5.666], [2.007, 6.02, -4.257], [-2.007, 2.007, -4.257], [-2.007, 6.02, -4.257], [-2.007, 10.033, -4.257], [-6.02, 6.02, -4.257], [2.007, 8.027, -2.838], [-2.007, 4.013, -2.838], [-2.007, 8.027, -2.838], [-6.02, 4.013, -2.838], [-6.02, 8.027, -2.838], [-4.013, 8.027, -1.419], [0.0, 0.0, -1.419], [0.0, 4.013, -1.419], [0.0, 8.027, -1.419], [-4.013, 4.013, -1.419], [-4.013, 10.033, 0.0], [0.0, 2.007, 0.0], [0.0, 6.02, 0.0], [0.0, 10.033, 0.0], [-4.013, 6.02, 0.0], [-2.007, 6.02, 1.419], [-2.007, 10.033, 1.419], [-6.02, 6.02, 1.419], [2.007, 6.02, 1.419], [-2.007, 2.007, 1.419], [-2.007, 8.027, 2.838], [-6.02, 4.013, 2.838], [-6.02, 8.027, 2.838], [2.007, 8.027, 2.838], [-2.007, 4.013, 2.838], [0.0, 4.013, 4.257], [0.0, 8.027, 4.257], [-4.013, 4.013, 4.257], [-4.013, 8.027, 4.257], [0.0, 0.0, 4.257], [-0.006, 6.013, 5.671], [-0.04, 10.034, 5.688], [-3.974, 6.035, 5.683], [-4.06, 10.014, 5.712], [0.064, 2.017, 5.644], [-1.958, 2.035, 6.968], [-1.97, 6.086, 7.138], [-5.966, 6.022, 7.107], [1.941, 5.982, 7.16], [-2.065, 10.024, 7.158], [-1.976, 4.019, 8.425], [1.996, 8.097, 8.424], [-6.093, 4.038, 8.519], [-5.953, 7.968, 8.634], [-1.969, 8.049, 8.674], [-4.008, 3.62, 9.739], [-0.095, 3.375, 9.887], [-0.108, 0.137, 9.927], [0.371, 9.14, 9.974], [-3.863, 7.865, 10.374], [-1.306, 7.78, 11.186], [1.79, 4.37, 11.236], [-1.427, 1.867, 11.322], [-3.437, 10.306, 11.451], [-4.053, 5.341, 11.48], [0.229, 6.043, 12.461], [-5.688, 3.846, 12.732], [-2.748, 3.548, 12.762], [0.709, 8.785, 12.669], [3.562, 8.179, 12.848], [0.069, 3.224, 12.817], [-5.263, 6.77, 13.086], [-2.458, 6.449, 13.035], [-5.028, 9.466, 13.16], [-2.071, 9.152, 13.167], [1.73, 7.208, 14.378], [-6.963, 5.47, 14.391], [-4.316, 2.341, 14.43], [-1.144, 4.795, 14.405], [-3.684, 7.982, 14.729], [-2.765, 3.565, 16.028], [-5.399, 6.736, 16.11], [0.281, 6.034, 16.106], [-2.0, 9.224, 16.147], [-0.538, 0.308, 16.016], [-2.385, 6.355, 16.15], [-4.986, 9.654, 16.129], [0.741, 8.803, 16.165], [-5.679, 3.923, 15.975], [-0.081, 3.106, 16.06], [-0.864, 7.618, 17.827], [-3.301, 10.823, 17.688], [-1.61, 1.903, 17.751], [-4.063, 5.118, 17.573], [1.414, 4.405, 17.663], [-2.551, 6.378, 19.331], [-4.932, 9.57, 19.211], [0.81, 8.738, 19.399], [-5.664, 3.988, 19.234], [-0.092, 3.227, 19.352], [-2.154, 9.193, 19.352], [-0.374, 0.372, 19.395], [-2.863, 3.564, 19.231], [-5.312, 6.754, 19.079], [0.306, 5.971, 19.415]]}}], "notes_on_the_results": {"notes": ["at hole barriers under 0.02 eV the Fermi level is inside r²SCAN's own valence band, whose holes may hold the barrier up", "the search could add or remove atoms at the chemical potentials given, as if from a reservoir, and the interface energy includes what that gained; had the two crystals been their only source, with pure elements left over, the same cells would give 1.05 J/m², or less if those elements reacted in turn"]}, "run_times": ["structure search with the learned potential PET-MAD, 5 runs (128 to 194 atoms): 435 to 594 s each on 16 vCPUs (Intel Xeon).", "r²SCAN relaxation in our DFT code, 2 runs (128 to 137 atoms): 115 to 321 s each on 16 vCPUs (AMD EPYC, Intel Xeon).", "r²SCAN single point in our DFT code (128 atoms): 519 s on 16 vCPUs (AMD EPYC).", "r²SCAN relaxation in our DFT code, 2 runs (193 to 194 atoms): 330 to 578 s each on 60 vCPUs (AMD EPYC).", "r²SCAN single point in our DFT code, 3 runs (137 to 194 atoms): 194 to 242 s each on 60 vCPUs (AMD EPYC)."]}